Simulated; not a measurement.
{"material": "amorphous SiO₂/largely crystalline HfO₂ with an oxide layer of 75% Ba and 25% Sr", "family": "dipole layers between amorphous silica and largely crystalline hafnia", "design": {"dopant": "Sr", "codopant": "Ba", "share": 75}, "added_cations_1e14_per_cm2": {"Ba": 5.44, "Sr": 1.81}, "method": "Learned potentials made this structure. NEP89 quenched the two films, and PET-MAD relaxed them, and then, with every mass set to 25 u, melted the middle of the stack at 5000 K, held it at 3200 K for 4.5 ps, cooled it to 1400 K in 9 ps and then to 100 K, and relaxed it. r²SCAN at 500 eV (PAW, Γ point, dipole correction) then relaxed it for up to 12 steps, towards 0.12 eV/Å. Atoms tagged 0 stayed where the potentials put them, and those tagged 2 moved as one body. The undoped stacks' and crystalline oxides' values were calculated beforehand in the DFT code, with the same PAW files. A threshold shift is the vacuum step of a blank, which is the same stack with a layer of HfO₂, less this stack's.", "check_against_measurements": "This method missed its check: for six elements, differences between mean shifts were 0.32 V off, where 0.25 was allowed and predicting no change gives 0.44. That supports a large change's direction, and not its size. The other quantities are unchecked. No measured shift was compared for Ba. Measured with Sr alone, in other stacks: the most negative of five caps of unknown dose (Kirsch et al., Applied Physics Letters, 2008), whose shifts were 0.25 to 0.6 V in size (Sivasubramani et al., VLSI Symposium 2007).", "limits": "There is no silicon channel, gate metal or fixed charge, and the layer was put at the interface by hand. The potentials have no explicit long-range electrostatics. PET-MAD's energies favour large dipoles more than r²SCAN's do, so it probably exaggerates differences between layers. The slab's free faces can set its gap. The melt's height is fixed by an assumed volume for each oxide, which the added thickness mostly repeats.", "note": "This is one small glass. Its step scatters from glass to glass by 0.6 to 1.2 V, depending on the layer, so only the mean of many is a prediction. A state's shares are as the DFT code divides it among the atoms, and another division would give other shares.", "zero_of_the_shifts": "The blank only adds HfO₂ to HfO₂, which should shift nothing, yet its vacuum step lies 0.26 ± 0.05 V from that of the stack with no layer, for an unknown cause. So the zero of these shifts is unsure by about that much, and those from the blank were mostly more negative than the measured ones.", "threshold_shift_of_all_cells_V": {"mean": -1.369, "standard_error": 0.078, "cells": 128, "mean_from_the_stack_with_no_layer": -1.104}, "r2SCAN": {"vacuum_step_hafnia_less_silica_eV": -0.267, "slab_gap_eV": 4.264, "highest_filled_state_shares": {"O": 0.93, "Si": 0.01, "Hf": 0.03, "Ba": 0.03, "Sr": 0.0}, "lowest_empty_state_shares": {"O": 0.68, "Si": 0.23, "Hf": 0.01, "Ba": 0.08, "Sr": 0.01}, "threshold_shift_V": -1.436, "largest_force_left_eV_per_angstrom": 0.094, "dopants": {"Ba": {"effective_coordination_number": 5.67, "oxygen_bond_angstrom": 2.737, "share_of_its_oxygens_on_Si": 0.52, "share_of_its_oxygens_on_Hf": 0.62}, "Sr": {"effective_coordination_number": 5.87, "oxygen_bond_angstrom": 2.559, "share_of_its_oxygens_on_Si": 0.21, "share_of_its_oxygens_on_Hf": 0.93}}, "Si_O_Si_bridges": 42, "oxygens_on_one_Si": 12, "O_O_bonds": 0}, "structure_from_the_learned_potentials": {"cell_angstrom": [10.5, 10.5, 29.0], "elements": "O O O O O Si Si Si Si O Si Si O O O O O O O O Si Si O O Si Si O O O O Si O O Si Si O O Si O O Si Si Si Si O Si O O O O O O Si Si O O O Si O O O O O Si O O O O O Si O O Hf O Hf Hf Hf Hf O O O O O O O O O O O Hf O O O O O O O O O O O O O O Hf Hf Hf O O O O O Hf Hf Hf O O O O O Hf Hf Hf Hf Hf Hf O Hf O Hf Hf O O O O O Hf Hf O O Hf O O O Ba Sr Ba O Ba O Ba O Ba O O O O Ba Sr O", "tags": "0110100111100100111001010110001111000011111110111000011100000000001110012211112111212112212221211212122112122121212112121221222211221111212221121111111111111111", "positions_angstrom": [[1.5, 6.109, 8.35], [0.613, 0.634, 11.43], [8.112, 7.195, 11.985], [9.453, 1.032, 5.023], [1.15, 9.006, 10.001], [4.208, 8.184, 6.028], [9.647, 2.476, 5.818], [8.722, 6.342, 10.774], [10.438, 9.978, 10.508], [3.72, 9.553, 10.296], [7.197, 4.25, 9.341], [3.072, 6.487, 8.216], [7.533, 4.379, 7.719], [9.686, 5.106, 11.274], [8.498, 3.562, 5.404], [2.8, 2.696, 7.342], [2.304, 1.529, 9.657], [0.563, 3.13, 10.545], [2.605, 7.943, 12.051], [9.347, 2.106, 7.381], [7.524, 4.675, 6.132], [9.817, 3.987, 10.071], [7.769, 8.031, 7.461], [2.312, 2.384, 12.279], [6.704, 9.218, 7.491], [10.447, 6.363, 8.509], [10.017, 8.148, 13.699], [3.265, 4.152, 5.257], [8.193, 6.123, 5.748], [9.105, 8.671, 5.221], [1.513, 1.885, 10.998], [4.9, 5.5, 12.043], [9.493, 0.356, 9.465], [5.721, 4.127, 11.905], [9.963, 10.041, 5.534], [0.976, 9.902, 5.015], [5.645, 8.907, 6.306], [2.952, 1.328, 8.206], [5.915, 0.314, 10.859], [4.755, 2.95, 12.614], [2.607, 9.22, 16.322], [2.622, 8.411, 10.539], [8.793, 8.489, 12.748], [3.399, 2.809, 13.483], [9.991, 4.804, 8.68], [2.338, 2.895, 5.785], [7.692, 9.323, 13.588], [3.237, 7.022, 9.764], [7.509, 5.764, 9.893], [3.351, 7.867, 7.381], [0.69, 3.065, 5.653], [9.98, 10.101, 7.156], [4.397, 5.188, 5.896], [5.043, 10.283, 9.668], [5.881, 9.11, 8.875], [2.348, 0.174, 17.046], [5.934, 4.643, 5.692], [2.359, 10.478, 5.63], [3.961, 5.355, 7.464], [3.424, 9.337, 5.208], [2.252, 0.192, 7.262], [2.692, 1.472, 5.035], [4.458, 0.77, 8.47], [8.807, 7.499, 6.354], [10.143, 7.243, 7.218], [4.354, 6.725, 5.281], [9.764, 7.134, 9.782], [8.402, 3.216, 9.889], [5.88, 3.798, 10.168], [9.003, 0.622, 7.938], [7.481, 0.161, 7.508], [1.237, 8.999, 15.466], [3.967, 5.074, 23.557], [5.117, 3.322, 23.982], [5.67, 8.516, 19.618], [5.527, 3.018, 18.477], [4.384, 1.033, 16.284], [6.664, 8.948, 15.863], [10.367, 3.332, 23.985], [1.676, 0.001, 20.15], [6.201, 0.43, 15.718], [3.98, 3.603, 19.711], [2.675, 3.33, 23.932], [9.06, 3.176, 19.557], [5.438, 5.074, 22.168], [1.498, 3.49, 20.373], [1.468, 6.843, 20.382], [5.436, 8.575, 22.165], [10.364, 10.331, 23.98], [9.866, 9.808, 15.031], [7.922, 10.33, 23.931], [7.964, 8.579, 21.974], [5.438, 1.577, 22.163], [1.848, 5.135, 18.198], [2.672, 10.327, 23.928], [10.168, 3.904, 16.705], [0.61, 8.698, 18.488], [2.716, 1.582, 21.973], [10.0, 0.619, 16.645], [2.714, 8.581, 21.968], [8.624, 8.727, 16.184], [5.114, 10.326, 23.978], [5.112, 6.824, 23.98], [4.043, 6.912, 19.562], [7.752, 4.974, 19.741], [1.302, 10.332, 22.455], [2.71, 1.829, 19.766], [7.965, 5.078, 21.976], [10.363, 6.828, 23.982], [4.042, 9.506, 15.624], [7.92, 6.832, 23.931], [9.445, 5.718, 18.963], [6.556, 3.326, 22.456], [7.952, 1.425, 19.866], [1.306, 3.332, 22.457], [7.013, 1.71, 18.174], [6.517, 4.804, 18.188], [7.967, 1.581, 21.975], [9.385, 0.135, 19.528], [7.924, 3.33, 23.932], [2.861, 5.289, 19.896], [3.965, 8.575, 23.554], [9.215, 8.579, 23.559], [0.174, 3.957, 18.599], [6.552, 6.826, 22.456], [9.218, 5.078, 23.56], [2.671, 6.831, 23.924], [3.97, 1.576, 23.556], [5.146, 2.99, 16.492], [0.436, 0.183, 18.296], [6.553, 10.327, 22.455], [0.187, 8.581, 22.169], [1.246, 2.106, 18.352], [6.656, 3.233, 20.355], [5.892, 7.427, 14.958], [4.143, 1.458, 18.362], [9.219, 1.581, 23.56], [2.454, 8.433, 19.461], [0.188, 1.585, 22.169], [2.716, 5.076, 21.971], [1.301, 6.83, 22.452], [6.716, 10.197, 20.319], [6.153, 8.393, 17.736], [0.186, 5.08, 22.167], [7.89, 2.516, 15.854], [9.258, 8.137, 19.956], [2.24, 5.495, 12.074], [6.895, 6.846, 20.299], [7.778, 1.376, 12.078], [9.612, 1.045, 14.148], [0.196, 6.762, 16.608], [4.058, 9.564, 19.601], [5.358, 7.988, 12.502], [2.728, 4.105, 14.162], [9.294, 9.357, 11.449], [2.787, 7.967, 17.366], [3.389, 1.65, 14.625], [4.675, 6.026, 16.567], [1.036, 2.283, 15.527], [7.15, 3.849, 12.545]]}, "structure_after_r2SCAN": {"cell_angstrom": [10.5, 10.5, 29.0], "elements": "O O O O O Si Si Si Si O Si Si O O O O O O O O Si Si O O Si Si O O O O Si O O Si Si O O Si O O Si Si Si Si O Si O O O O O O Si Si O O O Si O O O O O Si O O O O O Si O O Hf O Hf Hf Hf Hf O O O O O O O O O O O Hf O O O O O O O O O O O O O O Hf Hf Hf O O O O O Hf Hf Hf O O O O O Hf Hf Hf Hf Hf Hf O Hf O Hf Hf O O O O O Hf Hf O O Hf O O O Ba Sr Ba O Ba O Ba O Ba O O O O Ba Sr O", "tags": "0110100111100100111001010110001111000011111110111000011100000000001110012211112111212112212221211212122112122121212112121221222211221111212221121111111111111111", "positions_angstrom": [[1.5, 6.109, 8.35], [0.697, 0.53, 11.409], [8.175, 7.165, 12.036], [9.453, 1.032, 5.023], [1.135, 8.978, 9.883], [4.208, 8.184, 6.028], [9.647, 2.476, 5.818], [8.75, 6.316, 10.81], [10.451, 9.949, 10.459], [3.68, 9.551, 10.248], [7.194, 4.285, 9.324], [3.072, 6.487, 8.216], [7.533, 4.379, 7.719], [9.69, 5.046, 11.268], [8.498, 3.562, 5.404], [2.8, 2.696, 7.342], [2.324, 1.556, 9.652], [0.478, 3.015, 10.506], [2.517, 7.948, 11.997], [9.347, 2.106, 7.381], [7.524, 4.675, 6.132], [9.791, 3.944, 10.048], [7.769, 8.031, 7.461], [2.276, 2.405, 12.244], [6.704, 9.218, 7.491], [10.445, 6.345, 8.508], [10.042, 8.27, 13.682], [3.265, 4.152, 5.257], [8.193, 6.123, 5.748], [9.105, 8.671, 5.221], [1.495, 1.846, 10.986], [4.929, 5.616, 11.938], [9.511, 0.385, 9.457], [5.722, 4.233, 11.806], [9.963, 10.041, 5.534], [0.976, 9.902, 5.015], [5.645, 8.907, 6.306], [2.952, 1.328, 8.206], [5.863, 0.281, 10.869], [4.722, 3.037, 12.39], [2.828, 9.506, 16.04], [2.586, 8.414, 10.491], [8.812, 8.531, 12.716], [3.433, 2.922, 13.334], [10.01, 4.776, 8.669], [2.338, 2.895, 5.785], [7.68, 9.436, 13.42], [3.257, 7.027, 9.745], [7.545, 5.779, 9.889], [3.351, 7.867, 7.381], [0.69, 3.065, 5.653], [9.98, 10.101, 7.156], [4.397, 5.188, 5.896], [5.018, 10.267, 9.655], [5.876, 9.105, 8.868], [2.621, 0.4, 16.879], [5.934, 4.643, 5.692], [2.359, 10.478, 5.63], [3.961, 5.355, 7.464], [3.424, 9.337, 5.208], [2.252, 0.192, 7.262], [2.692, 1.472, 5.035], [4.458, 0.77, 8.47], [8.807, 7.499, 6.354], [10.143, 7.243, 7.218], [4.354, 6.725, 5.281], [9.795, 7.092, 9.803], [8.36, 3.212, 9.858], [5.847, 3.868, 10.088], [9.003, 0.622, 7.938], [7.481, 0.161, 7.508], [1.48, 9.378, 15.134], [4.206, 5.435, 23.28], [5.356, 3.684, 23.705], [5.894, 8.876, 19.379], [5.762, 3.356, 18.216], [4.612, 1.301, 16.114], [6.833, 9.234, 15.607], [10.606, 3.694, 23.709], [1.908, 0.368, 19.868], [6.411, 0.736, 15.453], [4.187, 3.976, 19.39], [2.914, 3.692, 23.656], [9.29, 3.536, 19.334], [5.677, 5.436, 21.891], [1.712, 3.849, 20.09], [1.686, 7.201, 20.1], [5.676, 8.937, 21.888], [10.603, 10.693, 23.704], [10.071, 10.118, 14.837], [8.161, 10.691, 23.654], [8.203, 8.941, 21.697], [5.677, 1.939, 21.886], [2.026, 5.485, 17.922], [2.912, 10.689, 23.651], [10.317, 4.242, 16.449], [0.813, 9.041, 18.207], [2.956, 1.944, 21.696], [10.271, 0.93, 16.377], [2.954, 8.943, 21.692], [8.788, 9.103, 16.003], [5.354, 10.688, 23.701], [5.351, 7.186, 23.704], [4.252, 7.235, 19.266], [7.976, 5.326, 19.472], [1.542, 10.694, 22.178], [2.933, 2.194, 19.496], [8.205, 5.44, 21.699], [10.602, 7.19, 23.705], [4.28, 9.755, 15.36], [8.16, 7.194, 23.654], [9.659, 6.069, 18.683], [6.795, 3.688, 22.179], [8.178, 1.777, 19.592], [1.545, 3.694, 22.18], [7.268, 2.07, 17.885], [6.782, 5.116, 17.888], [8.206, 1.943, 21.698], [9.613, 0.494, 19.259], [8.164, 3.691, 23.656], [3.047, 5.634, 19.621], [4.204, 8.937, 23.277], [9.454, 8.94, 23.282], [0.371, 4.303, 18.332], [6.791, 7.187, 22.18], [9.458, 5.44, 23.283], [2.91, 7.192, 23.647], [4.21, 1.937, 23.28], [5.33, 3.264, 16.23], [0.678, 0.523, 18.062], [6.793, 10.689, 22.179], [0.426, 8.943, 21.892], [1.488, 2.458, 18.046], [6.864, 3.585, 20.073], [6.102, 7.611, 14.819], [4.407, 1.769, 18.161], [9.458, 1.943, 23.283], [2.674, 8.759, 19.151], [0.428, 1.946, 21.892], [2.955, 5.438, 21.694], [1.54, 7.192, 22.176], [6.94, 10.564, 20.04], [6.344, 8.729, 17.498], [0.426, 5.442, 21.89], [8.002, 2.916, 15.515], [9.474, 8.489, 19.674], [2.27, 5.482, 11.844], [7.116, 7.187, 20.016], [7.725, 1.411, 12.033], [9.653, 1.265, 13.877], [0.343, 7.074, 16.33], [4.269, 9.881, 19.309], [5.31, 8.117, 12.47], [2.755, 4.24, 13.956], [9.296, 9.315, 11.36], [2.943, 8.226, 17.054], [3.504, 1.831, 14.512], [4.845, 6.355, 16.476], [1.197, 2.627, 15.35], [7.131, 3.937, 12.485]]}, "run_times": ["melt and quench of 2 cells with the learned potential PET-MAD, 64 runs (160 atoms): 3,698 to 8,943 s each on 4 vCPUs (AMD EPYC, Intel Xeon).", "r²SCAN relaxation, 128 runs (160 atoms): 133 to 767 s each on 16 vCPUs (AMD EPYC, Intel Xeon).", "HSE06 single point, 4 runs (160 atoms): 456 to 1,087 s each on 16 vCPUs (AMD EPYC, Intel Xeon)."]}